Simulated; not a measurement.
{"material": "amorphous Al₀.₆Y₀.₄O₁.₅ on 3C-SiC", "family": "amorphous insulators on silicon, germanium and other cubic channels", "design": {"channel": "3C-SiC", "host": "Al", "guest": "Y", "share": 0.4, "nitrogen": 0}, "what": "one periodic stack of amorphous Al₀.₆Y₀.₄O₁.₅ and 3C-SiC(001), with two interfaces", "formula": "Al22Y14C60O74Si70", "method": "A stack is periodic, with two abrupt interfaces on 3C-SiC(001), and has no native oxide, interlayer, hydrogen or fixed charge. Both of the channel's faces end in Si. The insulator has just enough extra anions to take the electrons of the faces' cut bonds. The insulator was melted and quenched between the faces by the learned potential PET-MAD, with every mass set to 25 u, under restraints that keep the channel whole, its back bonds free of anions, the anions apart and the film unpolarised. Then r²SCAN relaxed it for up to about eight steps at one k-point, with the channel's inner planes held, and lined up the two sides by the potentials at their atoms. The insulator's edges are medians over 6 cells of the glass alone, which PET-MAD quenched and r²SCAN relaxed. They are from PBE0 with 1/ε∞ of exact exchange, in one snapshot of PET-MAD's zero-point and 300 K vibrations. The channel's edges are HSE06's at r²SCAN's lattice, with the valence edge raised as spin–orbit coupling raises r²SCAN's. The code is our DFT code, but for the channel's lattice and spin–orbit shift and the glass's ε∞, which are VASP's.", "check_against_measurements": {"summary": "This method failed its check, against internal photoemission from one group on 12 channels and photoemission from seven groups on silicon. Between channels, a change in the insulator's conduction edge over the channel's valence edge was 0.68 eV off (root mean square), where 0.5 was allowed and predicting no change gives 0.70. A change of insulator was 0.69 eV off for electrons, against 0.64, and 0.87 for holes, against 0.92. Without silica, both were about twice as far off as predicting no change. Against internal photoemission, the conduction edges of insulators other than silica lay 0.5 eV too low on silicon, on average, and 0.5 eV too high on germanium. Barriers for holes were 0.7 eV too high on average, and Al₂O₃'s and HfO₂'s on silicon 0.9 to 2.3 eV too high. Nine of the alloy channels weren't compared, SiGe among them. The channel's gap, which the barrier for electrons subtracts, is unchecked, as are the density, the permittivity and the bonds.", "properties": {}}, "caveats": ["The potential feels no long-range field, and it sets where the ions near the interface end up, and so the interface's dipole. Melting eight pairs again in r²SCAN moved their mean barriers by up to 0.7 eV, and the standard errors leave that out.", "A stack has a gap if r²SCAN gives it over 0.3 eV at its one k-point. The others are averaged in, and the mean is unsound if they are the majority.", "By our own rule, a cell is partly crystallised if its cations' strongest Bragg peak is over half a perfect crystal's. Glassy ones have 0.15 to 0.4 of it, and some lie between.", "The hybrid's gaps of these glasses can miss those of real films by about 2 eV either way. Silica's is 9.9 eV against a measured 8.9 (Afanas'ev and Stesmans, 2000)."], "this_stack": {"electron_barrier_ev": 3.392, "hole_barrier_ev": 1.022, "r2scan_gap_at_one_k_point_ev": 2.346}, "mean_of_all_stacks": {"electron_barrier_ev": 2.871, "hole_barrier_ev": 1.544, "percent_with_a_gap": 100.0}, "partly_crystallised": false, "strongest_bragg_peak_of_the_cations": 0.191, "mean_atom_of_the_channel_faces": {"bonds_to_insulator_anions": 2.0, "bonds_to_insulator_cations": 0.0, "bonds_along_the_face": 0.0, "share_with_under_four_bonds": 0.0}, "largest_force_left_ev_angstrom": 0.051, "quench_ps": 13.8, "structure_from_learned_potential": {"lattice_angstrom": [[8.708, 4.354, 0.0], [-4.354, 8.708, 0.0], [0.0, 0.0, 29.847]], "sites_fractional": [["Si", 0.025, 0.0198, 0.4521], ["Si", 0.3136, 0.1034, 0.431], ["Si", 0.2244, 0.4013, 0.4355], ["Si", 0.502, 0.5012, 0.4316], ["Si", 0.4079, 0.8041, 0.4279], ["Si", 0.6808, 0.8993, 0.4401], ["Si", 0.5851, 0.1943, 0.4312], ["Si", 0.8634, 0.3057, 0.4434], ["Si", 0.7784, 0.6031, 0.4437], ["Si", 0.1329, 0.6951, 0.443], ["C", 0.2548, 0.2527, 0.3986], ["C", 0.3548, 0.953, 0.3959], ["C", 0.4534, 0.6496, 0.397], ["C", 0.5471, 0.3495, 0.3977], ["C", 0.6463, 0.0454, 0.3997], ["C", 0.7432, 0.7515, 0.4042], ["C", 0.8439, 0.4561, 0.4047], ["C", 0.9487, 0.1555, 0.4099], ["C", 0.0485, 0.8492, 0.411], ["C", 0.1562, 0.5491, 0.4017], ["Si", 0.0967, 0.2023, 0.3664], ["Si", 0.1955, 0.9001, 0.3656], ["Si", 0.2996, 0.5993, 0.3627], ["Si", 0.4, 0.3008, 0.3616], ["Si", 0.5029, 0.0002, 0.3614], ["Si", 0.6044, 0.7013, 0.3631], ["Si", 0.7015, 0.4018, 0.364], ["Si", 0.8024, 0.0986, 0.3668], ["Si", 0.9001, 0.8004, 0.3691], ["Si", 0.9989, 0.501, 0.3667], ["C", 0.15, 0.05, 0.3282], ["C", 0.45, 0.15, 0.3282], ["C", 0.35, 0.45, 0.3282], ["C", 0.65, 0.55, 0.3282], ["C", 0.55, 0.85, 0.3282], ["C", 0.85, 0.95, 0.3282], ["C", 0.75, 0.25, 0.3282], ["C", 0.05, 0.35, 0.3282], ["C", 0.95, 0.65, 0.3282], ["C", 0.25, 0.75, 0.3282], ["Si", 0.0, 0.0, 0.2918], ["Si", 0.3, 0.1, 0.2918], ["Si", 0.2, 0.4, 0.2918], ["Si", 0.5, 0.5, 0.2918], ["Si", 0.4, 0.8, 0.2918], ["Si", 0.7, 0.9, 0.2918], ["Si", 0.6, 0.2, 0.2918], ["Si", 0.9, 0.3, 0.2918], ["Si", 0.8, 0.6, 0.2918], ["Si", 0.1, 0.7, 0.2918], ["C", 0.25, 0.25, 0.2553], ["C", 0.35, 0.95, 0.2553], ["C", 0.45, 0.65, 0.2553], ["C", 0.55, 0.35, 0.2553], ["C", 0.65, 0.05, 0.2553], ["C", 0.75, 0.75, 0.2553], ["C", 0.85, 0.45, 0.2553], ["C", 0.95, 0.15, 0.2553], ["C", 0.05, 0.85, 0.2553], ["C", 0.15, 0.55, 0.2553], ["Si", 0.1, 0.2, 0.2188], ["Si", 0.2, 0.9, 0.2188], ["Si", 0.3, 0.6, 0.2188], ["Si", 0.4, 0.3, 0.2188], ["Si", 0.5, 1.0, 0.2188], ["Si", 0.6, 0.7, 0.2188], ["Si", 0.7, 0.4, 0.2188], ["Si", 0.8, 0.1, 0.2188], ["Si", 0.9, 0.8, 0.2188], ["Si", 1.0, 0.5, 0.2188], ["C", 0.15, 0.05, 0.1823], ["C", 0.45, 0.15, 0.1823], ["C", 0.35, 0.45, 0.1823], ["C", 0.65, 0.55, 0.1823], ["C", 0.55, 0.85, 0.1823], ["C", 0.85, 0.95, 0.1823], ["C", 0.75, 0.25, 0.1823], ["C", 0.05, 0.35, 0.1823], ["C", 0.95, 0.65, 0.1823], ["C", 0.25, 0.75, 0.1823], ["Si", 0.0, 0.0, 0.1459], ["Si", 0.3, 0.1, 0.1459], ["Si", 0.2, 0.4, 0.1459], ["Si", 0.5, 0.5, 0.1459], ["Si", 0.4, 0.8, 0.1459], ["Si", 0.7, 0.9, 0.1459], ["Si", 0.6, 0.2, 0.1459], ["Si", 0.9, 0.3, 0.1459], ["Si", 0.8, 0.6, 0.1459], ["Si", 0.1, 0.7, 0.1459], ["C", 0.25, 0.25, 0.1094], ["C", 0.35, 0.95, 0.1094], ["C", 0.45, 0.65, 0.1094], ["C", 0.55, 0.35, 0.1094], ["C", 0.65, 0.05, 0.1094], ["C", 0.75, 0.75, 0.1094], ["C", 0.85, 0.45, 0.1094], ["C", 0.95, 0.15, 0.1094], ["C", 0.05, 0.85, 0.1094], ["C", 0.15, 0.55, 0.1094], ["Si", 0.1007, 0.2005, 0.0753], ["Si", 0.1959, 0.9019, 0.0723], ["Si", 0.2998, 0.6048, 0.0717], ["Si", 0.4, 0.3021, 0.0756], ["Si", 0.4989, 0.9989, 0.0731], ["Si", 0.5987, 0.7014, 0.0701], ["Si", 0.6991, 0.4019, 0.0748], ["Si", 0.8024, 0.0941, 0.074], ["Si", 0.8991, 0.7982, 0.0703], ["Si", 0.9993, 0.5009, 0.0741], ["C", 0.1489, 0.0571, 0.0381], ["C", 0.4484, 0.1557, 0.0402], ["C", 0.3535, 0.4495, 0.0374], ["C", 0.6483, 0.5466, 0.0339], ["C", 0.5451, 0.8515, 0.0315], ["C", 0.8535, 0.9481, 0.0318], ["C", 0.7511, 0.2487, 0.0427], ["C", 0.0537, 0.351, 0.0394], ["C", 0.944, 0.6402, 0.0339], ["C", 0.2397, 0.755, 0.0314], ["Si", 0.0052, 0.0268, 0.9973], ["Si", 0.298, 0.1159, 0.0041], ["Si", 0.2042, 0.3933, 0.0044], ["Si", 0.5046, 0.4734, 0.9996], ["Si", 0.3803, 0.8329, 0.9951], ["Si", 0.693, 0.9222, 0.9947], ["Si", 0.6035, 0.1993, 0.0082], ["Si", 0.8995, 0.295, 0.0088], ["Si", 0.8013, 0.5683, 0.9957], ["Si", 0.0877, 0.6813, 0.9954], ["O", 0.5728, 0.3326, 0.9777], ["O", 0.1551, 0.9585, 0.7793], ["O", 0.9333, 0.1672, 0.9774], ["Al", 0.8895, 0.4045, 0.6998], ["Y", 0.3641, 0.8318, 0.5336], ["Y", 0.7288, 0.005, 0.5531], ["O", 0.4166, 0.7077, 0.6416], ["O", 0.559, 0.8645, 0.5709], ["Al", 0.8136, 0.8282, 0.7566], ["Al", 0.7399, 0.5647, 0.637], ["Y", 0.9762, 0.6794, 0.5478], ["O", 0.2759, 0.043, 0.5527], ["O", 0.0155, 0.736, 0.9511], ["O", 0.367, 0.182, 0.6329], ["O", 0.631, 0.5333, 0.4649], ["O", 0.2508, 0.2562, 0.9762], ["O", 0.3698, 0.8173, 0.8264], ["O", 0.3667, 0.4633, 0.4611], ["O", 0.0845, 0.6134, 0.7964], ["Al", 0.3849, 0.1761, 0.5715], ["Al", 0.7446, 0.6167, 0.8294], ["O", 0.0451, 0.0505, 0.6846], ["O", 0.9126, 0.5949, 0.6191], ["Al", 0.7943, 0.0385, 0.8446], ["Al", 0.2871, 0.7579, 0.6797], ["Al", 0.5551, 0.817, 0.6279], ["O", 0.4489, 0.1504, 0.4603], ["O", 0.3685, 0.7594, 0.9461], ["O", 0.9215, 0.8973, 0.5799], ["O", 0.6199, 0.9949, 0.8656], ["O", 0.873, 0.6773, 0.8662], ["O", 0.5904, 0.6277, 0.8621], ["Al", 0.0882, 0.9809, 0.5592], ["Y", 0.6408, 0.4362, 0.8995], ["Al", 0.033, 0.039, 0.8972], ["O", 0.5297, 0.8475, 0.463], ["O", 0.1613, 0.3536, 0.482], ["O", 0.712, 0.8493, 0.9477], ["Y", 0.0442, 0.2796, 0.5381], ["Al", 0.6733, 0.0462, 0.6834], ["O", 0.781, 0.0619, 0.6368], ["O", 0.7662, 0.4377, 0.8334], ["O", 0.6359, 0.4858, 0.5947], ["O", 0.9949, 0.0496, 0.5066], ["O", 0.7613, 0.6146, 0.946], ["Y", 0.9654, 0.3358, 0.8157], ["O", 0.9478, 0.3154, 0.6524], ["O", 0.2724, 0.584, 0.8753], ["O", 0.8459, 0.6596, 0.4881], ["Al", 0.2825, 0.9725, 0.8198], ["O", 0.5194, 0.2776, 0.8809], ["O", 0.3611, 0.6095, 0.5452], ["O", 0.8584, 0.4193, 0.9767], ["O", 0.7345, 0.6815, 0.7765], ["Y", 0.3115, 0.5713, 0.8047], ["O", 0.3033, 0.9339, 0.6947], ["Al", 0.8544, 0.762, 0.9189], ["O", 0.1507, 0.8156, 0.5489], ["O", 0.2779, 0.1725, 0.7235], ["O", 0.2236, 0.4553, 0.6457], ["Y", 0.5031, 0.8148, 0.8832], ["Y", 0.6774, 0.3565, 0.5357], ["O", 0.0625, 0.1336, 0.5968], ["O", 0.0238, 0.5213, 0.7014], ["Al", 0.4147, 0.0852, 0.6827], ["O", 0.6947, 0.1703, 0.8098], ["O", 0.6448, 0.0737, 0.977], ["O", 0.9736, 0.7851, 0.7306], ["Y", 0.4063, 0.5016, 0.6067], ["Y", 0.03, 0.8088, 0.8311], ["O", 0.9354, 0.1615, 0.8642], ["O", 0.8783, 0.3165, 0.7497], ["O", 0.1738, 0.535, 0.9724], ["O", 0.7262, 0.4647, 0.687], ["Al", 0.1655, 0.0095, 0.7247], ["O", 0.128, 0.734, 0.6512], ["O", 0.7103, 0.2425, 0.4632], ["O", 0.5659, 0.1676, 0.7096], ["O", 0.7078, 0.7408, 0.6438], ["O", 0.1894, 0.0514, 0.4608], ["O", 0.1118, 0.6124, 0.489], ["O", 0.0842, 0.9911, 0.952], ["O", 0.389, 0.1189, 0.8112], ["Al", 0.0762, 0.5594, 0.643], ["O", 0.3237, 0.3428, 0.5555], ["O", 0.4601, 0.5267, 0.9506], ["O", 0.2634, 0.6675, 0.7306], ["O", 0.7652, 0.9516, 0.4817], ["Al", 0.897, 0.181, 0.6191], ["O", 0.8978, 0.9215, 0.8889], ["Y", 0.1652, 0.2431, 0.659], ["Al", 0.238, 0.4922, 0.5238], ["Al", 0.3194, 0.2587, 0.777], ["O", 0.7607, 0.9296, 0.7135], ["O", 0.8938, 0.3684, 0.4923], ["Al", 0.3056, 0.5942, 0.9296], ["O", 0.3559, 0.9887, 0.9754], ["O", 0.8589, 0.9263, 0.8034], ["O", 0.2812, 0.7681, 0.4607], ["O", 0.4432, 0.3907, 0.7766], ["O", 0.0943, 0.4868, 0.5634], ["O", 0.1693, 0.9737, 0.8659], ["O", 0.5328, 0.9688, 0.6572], ["Al", 0.0842, 0.6468, 0.7385], ["Al", 0.5451, 0.1484, 0.8433], ["O", 0.1818, 0.3438, 0.8003], ["Y", 0.6499, 0.3273, 0.7577], ["Y", 0.9195, 0.8601, 0.6583], ["O", 0.8308, 0.231, 0.5669], ["O", 0.5595, 0.1742, 0.5532]]}, "structure_after_r2scan": {"lattice_angstrom": [[8.708, 4.354, 0.0], [-4.354, 8.708, 0.0], [0.0, 0.0, 29.847]], "sites_fractional": [["Si", 0.024, 0.0076, 0.4516], ["Si", 0.3129, 0.1038, 0.4308], ["Si", 0.2255, 0.3988, 0.4352], ["Si", 0.5046, 0.5022, 0.4316], ["Si", 0.408, 0.8045, 0.4286], ["Si", 0.6832, 0.8993, 0.4389], ["Si", 0.5853, 0.195, 0.4307], ["Si", 0.8666, 0.3017, 0.4435], ["Si", 0.7827, 0.6029, 0.4436], ["Si", 0.1346, 0.6888, 0.4439], ["C", 0.256, 0.2523, 0.3977], ["C", 0.355, 0.9525, 0.3961], ["C", 0.4532, 0.6503, 0.397], ["C", 0.5478, 0.3504, 0.3973], ["C", 0.6461, 0.0458, 0.3992], ["C", 0.7447, 0.7506, 0.4036], ["C", 0.8462, 0.4539, 0.4048], ["C", 0.9484, 0.1514, 0.4098], ["C", 0.0505, 0.8449, 0.4109], ["C", 0.1569, 0.5467, 0.4014], ["Si", 0.0968, 0.2011, 0.3667], ["Si", 0.1962, 0.8991, 0.3661], ["Si", 0.3002, 0.5991, 0.363], ["Si", 0.4006, 0.3013, 0.3616], ["Si", 0.5024, 1.0, 0.3616], ["Si", 0.6044, 0.7013, 0.3634], ["Si", 0.7026, 0.4016, 0.3643], ["Si", 0.8027, 0.0984, 0.3669], ["Si", 0.901, 0.7993, 0.3691], ["Si", 0.9995, 0.5001, 0.3669], ["C", 0.15, 0.05, 0.3282], ["C", 0.45, 0.15, 0.3282], ["C", 0.35, 0.45, 0.3282], ["C", 0.65, 0.55, 0.3282], ["C", 0.55, 0.85, 0.3282], ["C", 0.85, 0.95, 0.3282], ["C", 0.75, 0.25, 0.3282], ["C", 0.05, 0.35, 0.3282], ["C", 0.95, 0.65, 0.3282], ["C", 0.25, 0.75, 0.3282], ["Si", 0.0, 0.0, 0.2918], ["Si", 0.3, 0.1, 0.2918], ["Si", 0.2, 0.4, 0.2918], ["Si", 0.5, 0.5, 0.2918], ["Si", 0.4, 0.8, 0.2918], ["Si", 0.7, 0.9, 0.2918], ["Si", 0.6, 0.2, 0.2918], ["Si", 0.9, 0.3, 0.2918], ["Si", 0.8, 0.6, 0.2918], ["Si", 0.1, 0.7, 0.2918], ["C", 0.25, 0.25, 0.2553], ["C", 0.35, 0.95, 0.2553], ["C", 0.45, 0.65, 0.2553], ["C", 0.55, 0.35, 0.2553], ["C", 0.65, 0.05, 0.2553], ["C", 0.75, 0.75, 0.2553], ["C", 0.85, 0.45, 0.2553], ["C", 0.95, 0.15, 0.2553], ["C", 0.05, 0.85, 0.2553], ["C", 0.15, 0.55, 0.2553], ["Si", 0.1, 0.2, 0.2188], ["Si", 0.2, 0.9, 0.2188], ["Si", 0.3, 0.6, 0.2188], ["Si", 0.4, 0.3, 0.2188], ["Si", 0.5, 1.0, 0.2188], ["Si", 0.6, 0.7, 0.2188], ["Si", 0.7, 0.4, 0.2188], ["Si", 0.8, 0.1, 0.2188], ["Si", 0.9, 0.8, 0.2188], ["Si", 1.0, 0.5, 0.2188], ["C", 0.15, 0.05, 0.1823], ["C", 0.45, 0.15, 0.1823], ["C", 0.35, 0.45, 0.1823], ["C", 0.65, 0.55, 0.1823], ["C", 0.55, 0.85, 0.1823], ["C", 0.85, 0.95, 0.1823], ["C", 0.75, 0.25, 0.1823], ["C", 0.05, 0.35, 0.1823], ["C", 0.95, 0.65, 0.1823], ["C", 0.25, 0.75, 0.1823], ["Si", 0.0, 0.0, 0.1459], ["Si", 0.3, 0.1, 0.1459], ["Si", 0.2, 0.4, 0.1459], ["Si", 0.5, 0.5, 0.1459], ["Si", 0.4, 0.8, 0.1459], ["Si", 0.7, 0.9, 0.1459], ["Si", 0.6, 0.2, 0.1459], ["Si", 0.9, 0.3, 0.1459], ["Si", 0.8, 0.6, 0.1459], ["Si", 0.1, 0.7, 0.1459], ["C", 0.25, 0.25, 0.1094], ["C", 0.35, 0.95, 0.1094], ["C", 0.45, 0.65, 0.1094], ["C", 0.55, 0.35, 0.1094], ["C", 0.65, 0.05, 0.1094], ["C", 0.75, 0.75, 0.1094], ["C", 0.85, 0.45, 0.1094], ["C", 0.95, 0.15, 0.1094], ["C", 0.05, 0.85, 0.1094], ["C", 0.15, 0.55, 0.1094], ["Si", 0.1007, 0.2, 0.075], ["Si", 0.1963, 0.9013, 0.0719], ["Si", 0.3002, 0.6036, 0.0714], ["Si", 0.4005, 0.3013, 0.0752], ["Si", 0.499, 0.998, 0.0726], ["Si", 0.5988, 0.7006, 0.0698], ["Si", 0.6989, 0.401, 0.0743], ["Si", 0.8028, 0.0945, 0.0738], ["Si", 0.8994, 0.798, 0.0702], ["Si", 0.999, 0.5006, 0.0737], ["C", 0.149, 0.0564, 0.038], ["C", 0.4487, 0.1545, 0.0399], ["C", 0.3535, 0.448, 0.0373], ["C", 0.647, 0.5455, 0.0337], ["C", 0.5462, 0.8502, 0.0312], ["C", 0.8544, 0.9487, 0.0324], ["C", 0.7514, 0.248, 0.0423], ["C", 0.0533, 0.3504, 0.0393], ["C", 0.9433, 0.6403, 0.0337], ["C", 0.2403, 0.7534, 0.0312], ["Si", 0.0053, 0.0259, 0.9971], ["Si", 0.2981, 0.1137, 0.0037], ["Si", 0.2043, 0.3908, 0.0044], ["Si", 0.5038, 0.472, 0.9987], ["Si", 0.3815, 0.83, 0.9944], ["Si", 0.6965, 0.9208, 0.995], ["Si", 0.604, 0.1971, 0.0078], ["Si", 0.8997, 0.2948, 0.0081], ["Si", 0.7989, 0.5681, 0.9952], ["Si", 0.0884, 0.679, 0.9954], ["O", 0.5731, 0.3303, 0.9774], ["O", 0.174, 0.9224, 0.7802], ["O", 0.9355, 0.167, 0.9772], ["Al", 0.9111, 0.371, 0.7019], ["Y", 0.3805, 0.804, 0.5354], ["Y", 0.7469, 0.9688, 0.5537], ["O", 0.4381, 0.674, 0.6451], ["O", 0.5776, 0.8271, 0.572], ["Al", 0.8293, 0.7993, 0.7568], ["Al", 0.7618, 0.5311, 0.6385], ["Y", 0.9947, 0.6466, 0.5484], ["O", 0.2895, 0.0174, 0.5503], ["O", 0.0196, 0.728, 0.9499], ["O", 0.3814, 0.1457, 0.6325], ["O", 0.6338, 0.5381, 0.4639], ["O", 0.2507, 0.2542, 0.9761], ["O", 0.3869, 0.7915, 0.8295], ["O", 0.3689, 0.4618, 0.4607], ["O", 0.0896, 0.5766, 0.7986], ["Al", 0.4023, 0.1441, 0.5715], ["Al", 0.75, 0.591, 0.8292], ["O", 0.0695, 0.0134, 0.6852], ["O", 0.9354, 0.5561, 0.6196], ["Al", 0.8124, 0.0174, 0.8424], ["Al", 0.3086, 0.7247, 0.6835], ["Al", 0.5759, 0.7825, 0.6295], ["O", 0.4492, 0.1509, 0.4594], ["O", 0.373, 0.7547, 0.9455], ["O", 0.9384, 0.8644, 0.5801], ["O", 0.6377, 0.969, 0.8649], ["O", 0.8702, 0.6625, 0.8668], ["O", 0.5893, 0.5946, 0.8593], ["Al", 0.1028, 0.9505, 0.5596], ["Y", 0.6493, 0.4134, 0.8999], ["Al", 0.0448, 0.0219, 0.8957], ["O", 0.5333, 0.8469, 0.4625], ["O", 0.1746, 0.3376, 0.4819], ["O", 0.7261, 0.8494, 0.9486], ["Y", 0.0561, 0.2498, 0.5362], ["Al", 0.6924, 0.0166, 0.683], ["O", 0.7995, 0.0289, 0.6361], ["O", 0.7804, 0.4141, 0.8351], ["O", 0.6532, 0.4533, 0.5971], ["O", 0.0042, 0.0165, 0.5074], ["O", 0.7549, 0.6127, 0.9455], ["Y", 0.99, 0.3307, 0.8176], ["O", 0.9632, 0.277, 0.6551], ["O", 0.2608, 0.5682, 0.876], ["O", 0.8605, 0.6552, 0.4867], ["Al", 0.2973, 0.944, 0.8217], ["O", 0.5353, 0.2514, 0.8808], ["O", 0.3789, 0.5826, 0.5458], ["O", 0.8578, 0.4193, 0.9762], ["O", 0.744, 0.6558, 0.7764], ["Y", 0.3279, 0.5394, 0.8072], ["O", 0.3275, 0.9009, 0.6974], ["Al", 0.8594, 0.7535, 0.9189], ["O", 0.1697, 0.7847, 0.5533], ["O", 0.2968, 0.1427, 0.7244], ["O", 0.24, 0.4199, 0.6444], ["Y", 0.5243, 0.7899, 0.884], ["Y", 0.6845, 0.3206, 0.539], ["O", 0.0778, 0.105, 0.5961], ["O", 0.0475, 0.4849, 0.703], ["Al", 0.4344, 0.0528, 0.6829], ["O", 0.7069, 0.143, 0.8088], ["O", 0.6448, 0.0708, 0.977], ["O", 0.9864, 0.7475, 0.7311], ["Y", 0.4232, 0.474, 0.6076], ["Y", 0.0437, 0.7788, 0.833], ["O", 0.953, 0.1447, 0.8618], ["O", 0.8999, 0.2922, 0.7533], ["O", 0.1741, 0.5321, 0.9728], ["O", 0.7491, 0.4335, 0.6888], ["Al", 0.1886, 0.9782, 0.7264], ["O", 0.15, 0.7014, 0.6545], ["O", 0.7104, 0.2439, 0.4624], ["O", 0.5851, 0.1395, 0.7086], ["O", 0.7303, 0.7074, 0.6443], ["O", 0.1848, 0.056, 0.4591], ["O", 0.1221, 0.5978, 0.4884], ["O", 0.0829, 0.9854, 0.9522], ["O", 0.4032, 0.0906, 0.8122], ["Al", 0.097, 0.5292, 0.6459], ["O", 0.3608, 0.3158, 0.5535], ["O", 0.4583, 0.5201, 0.9491], ["O", 0.2788, 0.6347, 0.7346], ["O", 0.7739, 0.9499, 0.4792], ["Al", 0.9128, 0.1508, 0.6188], ["O", 0.9097, 0.9055, 0.8872], ["Y", 0.1814, 0.2084, 0.6598], ["Al", 0.2623, 0.4607, 0.5236], ["Al", 0.3399, 0.2305, 0.7774], ["O", 0.7814, 0.9016, 0.7132], ["O", 0.9045, 0.3507, 0.4933], ["Al", 0.304, 0.5905, 0.9293], ["O", 0.3537, 0.9854, 0.9752], ["O", 0.8777, 0.9001, 0.8025], ["O", 0.2817, 0.7674, 0.4614], ["O", 0.4639, 0.3621, 0.777], ["O", 0.1168, 0.4524, 0.5611], ["O", 0.1813, 0.9479, 0.8669], ["O", 0.5527, 0.9369, 0.6572], ["Al", 0.0986, 0.613, 0.7409], ["Al", 0.5603, 0.1214, 0.8433], ["O", 0.2064, 0.3216, 0.8009], ["Y", 0.67, 0.301, 0.7579], ["Y", 0.9413, 0.831, 0.6597], ["O", 0.8461, 0.2021, 0.5669], ["O", 0.5769, 0.1328, 0.5542]]}, "definitions": "The barrier for holes is the channel's valence edge less the insulator's, and that for electrons is the insulator's conduction edge less the channel's. By our own rule, the glass's valence edge passes over one filled level for every 20 anions, which in oxides usually puts it 0.2 to 0.7 eV under the highest, and with nitrogen can put it further. Its conduction edge passes over up to as many empty levels that are spread over fewer than ten atoms.", "run_times": ["r²SCAN and HSE06 on the channel's crystal in our DFT code (8 atoms): 9 s on 16 vCPUs (AMD EPYC).", "melt, quench and vibrations of the glass with PET-MAD, 6 runs (110 atoms): 780 to 2,327 s each on 4 vCPUs (AMD EPYC, Intel Xeon).", "r²SCAN relaxation of the glass in our DFT code, 6 runs (110 atoms): 88 to 298 s each on 16 vCPUs (AMD EPYC, Intel Xeon).", "levels of the glass in our DFT code, once with HSE06 and twice with dielectric-dependent PBE0, 6 runs (110 atoms): 151 to 569 s each on 16 vCPUs (AMD EPYC).", "melt and quench of the insulator on the channel with PET-MAD, 10 runs (240 atoms): 718 to 1,574 s each on 16 vCPUs (AMD EPYC, Intel Xeon).", "r²SCAN relaxation of the stack in our DFT code, 10 runs (240 atoms): 72 to 208 s each on 16 vCPUs (AMD EPYC, Intel Xeon)."]}